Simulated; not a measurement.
{"formula": "CuSe6F2", "space_group": "P-1", "property": "Bader charges", "method": {"name": "r²SCAN+rVV10, with Bader's analysis of the density", "program": "our DFT code", "known_error": "In our tests on over 100 crystals, our DFT code's and VASP's mean charges of an element differed by 0.01 e in the median, and by about 0.3 e at most, in perchlorates, where our DFT code's match a calculation with all the electrons."}, "notes": ["Sites are numbered by element in the order of the structure's list, and are given only where an element's atoms differ by 0.05 e or more.", "A Bader charge is not an oxidation state: in a salt it's usually smaller, and in an alloy it also counts how the atoms share the space.", "Our own script averages the atoms' charges, and gives any maximum of the density on a bond between two like atoms of a non-metal or metalloid to those atoms.", "The remaining notes are on the crystal's structure and ground state.", "Without a U, the gap in r²SCAN+rVV10 of a compound with moments on an open d shell can be several times too narrow.", "r²SCAN+rVV10 can choose the wrong magnetic order, or give one to a crystal that really has none."], "caution": "The crystal's structure or ground state is in some doubt; see the notes after the results.", "structure": {"cell": {"a": 4.2, "b": 7.05, "c": 7.146, "alpha": 76.4, "beta": 104.73, "gamma": 96.57}, "sites": [["Cu", "1a", 0, 0, 0], ["Se", "2i", 0.2104, 0.7858, 0.5229], ["Se", "2i", -0.0128, 0.4238, 0.2229], ["Se", "2i", 0.203, 0.2753, 0.7567], ["F", "2i", 0.3572, 0.0581, 0.1886]], "relaxed_in": "r²SCAN+rVV10", "starting_structure": "a calculated one from the Alexandria database"}, "values": {"mean_charges_e": {"Cu": 1.01, "Se": 0.08, "F": -0.73}, "charges_of_unlike_sites_e": {"Se1": 0.17, "Se2": 0.02, "Se3": 0.04}, "mean_basin_volumes_Å3": {"Cu": 13.9, "Se": 25.9, "F": 14.6}}, "ground_state": {"method": "r²SCAN+rVV10", "program": "our DFT code", "energy_above_hull_meV_per_atom": 111, "magnetic_order": "antiferromagnetic"}, "notes_on_the_results": {"notes": ["The remaining notes are on the crystal's structure and ground state.", "The crystal's relaxation moved far from the starting structure.", "Started from a learned potential's guess instead, DFT relaxes the crystal into another form, with space group C2/m and 21.99 Å³ per atom, which is 10 meV per atom lower, and which the energy above the hull doesn't count."]}, "run_times": {"this_property": ["Our DFT code, r²SCAN+rVV10 single point with Bader charges (18 atoms, 120 k-points, spin-polarised): 70 s on 16 vCPUs (AMD EPYC)."]}}